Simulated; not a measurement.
{"formula": "Al10Ge2O19", "space_group": "Cmc2_1", "property": "band gap", "method": {"name": "HSE06, without phonons or spin–orbit coupling, but for the values that name the coupling", "program": "dft"}, "notes": ["HSE06's band edges were sought on its k-mesh, at points where the ground state's bands lie at or near their edges, and where its own levels pointed to a narrower gap. So a place that symmetry doesn't fix is usually taken from those bands, and is only rough.", "Coordinates of k are in the reciprocal axes of the conventional cell."], "structure": {"cell": {"a": 5.866, "b": 30.504, "c": 7.754}, "sites": [["Al", "4a", 0, 0.0236, 0], ["Al", "4a", 0, 0.0986, 0.3449], ["Al", "4a", 0, 0.2767, 0.0299], ["Al", "4a", 0, 0.3557, 0.3635], ["Al", "4a", 0, 0.4016, 0.8438], ["Al", "4a", 0, 0.4716, 0.5138], ["Al", "8b", 0.2431, 0.4411, 0.1712], ["Al", "8b", 0.2472, 0.3147, 0.6992], ["Ge", "4a", 0, 0.118, 0.9658], ["Ge", "4a", 0, 0.2552, 0.3871], ["O", "4a", 0, 0.0257, 0.6053], ["O", "4a", 0, 0.0758, 0.1267], ["O", "4a", 0, 0.0982, 0.7579], ["O", "4a", 0, 0.1535, 0.2719], ["O", "4a", 0, 0.2254, 0.139], ["O", "4a", 0, 0.282, 0.5899], ["O", "4a", 0, 0.3033, 0.2409], ["O", "4a", 0, 0.3428, 0.8011], ["O", "4a", 0, 0.4022, 0.2446], ["O", "4a", 0, 0.4275, 0.6506], ["O", "4a", 0, 0.4753, 0.0988], ["O", "8b", 0.2447, 0.1524, 0.9885], ["O", "8b", 0.2468, 0.0893, 0.4586], ["O", "8b", 0.2463, 0.2764, 0.8996], ["O", "8b", 0.249, 0.468, 0.3876]], "relaxed_in": "r²SCAN", "starting_structure": "a calculated one from the Materials Project"}, "values": {"band_gap_eV": 4.16, "gap_type": "indirect", "valence_top_at": "near k = (0.2, 1, 0)", "conduction_bottom_at": "Γ", "least_direct_gap_eV": 4.21, "least_direct_gap_at": "Γ", "band_gap_with_spin_orbit_eV": 4.16}, "ground_state": {"method": "r²SCAN", "program": "dft", "energy_above_hull_meV_per_atom": 67, "band_gap_eV": 3.02, "magnetic_order": "none"}, "notes_on_the_results": {"notes": ["At their nearest, the two edges' k-points lie 0.30 Å⁻¹ apart.", "Spin–orbit coupling doesn't change the gap in r²SCAN on this structure, and so is taken not to change HSE06's."], "on_the_method": {"known_error": "In our tests on crystals other than halides to which it gave 4 to 6 eV, HSE06 missed 14 measured band gaps by 0.4 eV on average, nearly always too narrow, and 28 edges of absorption by as much, either way."}}, "run_times": {"this_property": ["HSE06 single point with band energies (62 atoms, 15 k-points, bands at 5 k-points): 50 s on 32 vCPUs (AMD EPYC).", "r²SCAN+SOC single point with band energies (62 atoms, 20 k-points, with a search for the band edges over many further k-points): 5.3 min on 16 vCPUs (AMD EPYC).", "Together these used 1.8 vCPU-hours.", "Of these, the runs added for a study of the band edges with spin–orbit coupling (methods run: r²SCAN+SOC) used 84 vCPU-minutes.", "A calculation may also rest on runs that weren't added for it."]}}